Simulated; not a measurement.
{"formula": "C12H12N2O16Yb2", "space_group": "P-1", "property": "effective masses", "method": {"name": "r²SCAN+rVV10 without spin–orbit coupling or phonons, as the bare bands' conductivity masses, averaged over each edge's carriers at 300 K", "program": "The DFT code and BoltzTraP2 26.3.1"}, "notes": ["A carrier's mass is the harmonic mean over directions.", "The distance to the next band is the least at one k-point, among the states within 0.1 eV of the edge.", "Spin–orbit coupling on its heavy atoms can change the masses markedly.", "The moments are held in their order, which a real crystal may have lost at 300 K. Another order, even of nearly the same energy, can halve or double a heavy mass.", "Values are capped at 50 mₑ. A heavier mass is only rough, and the interpolation's noise can make it far too light.", "Coordinates of k are in the reciprocal axes of the conventional cell.", "The remaining notes are on the crystal's structure and ground state.", "r²SCAN binds trivalent Yb too weakly, by about 0.6 eV for each Yb atom beyond its usual error, and divalent YbCl₂ by 0.4, in our tests against measurement. It also puts Yb's filled 4f levels too high, which narrows the gap of a compound of divalent Yb or closes it.", "Beside the open 4f shell of trivalent Ce, Eu or Yb, the gap in r²SCAN+rVV10 usually opens at the 4f levels, and was 4 to 8 times too narrow in our tests on five oxides.", "r²SCAN+rVV10 can choose the wrong magnetic order, or give one to a crystal that really has none."], "caution": "Some of these results are doubtful; see the notes after them.", "values": {"electron_mass_mₑ": "over 50", "electron_masses_by_direction_mₑ": {"at 6° from b": "over 50", "at 11° from a": "over 50", "at 4° from the normal to the ab plane": "over 50"}, "electron_density_of_states_mass_mₑ": 25, "effective_density_of_conduction_states_at_300_K_per_cm3": 3.2e+21, "conduction_bottom_at": "zone-boundary point k = (0, 0.5, −0.5)", "distance_to_the_next_conduction_band_of_its_spin_eV": 2.75, "hole_mass_mₑ": 9.5, "hole_masses_by_direction_mₑ": {"at 13° from b": 5.7, "at 13° from a": 10, "at 10° from the normal to the ab plane": 24}, "hole_density_of_states_mass_mₑ": 9.1, "effective_density_of_valence_states_at_300_K_per_cm3": 6.9e+20, "valence_top_at": "near k = (0.03, 0.08, 0.33)", "distance_to_the_next_valence_band_of_its_spin_eV": 0.02}, "structure": {"cell": {"a": 6.568, "b": 7.71, "c": 9.059, "alpha": 95.75, "beta": 111.7, "gamma": 94.32}, "sites": [["N", "2i", 0.0673, 0.375, 0.4091], ["H", "2i", 0.0178, 0.8289, 0.7823], ["H", "2i", 0.0392, 0.7783, 0.4504], ["H", "2i", 0.063, 0.4357, 0.9044], ["H", "2i", 0.1047, 0.2387, 0.8846], ["H", "2i", 0.2423, 0.2923, 0.2705], ["H", "2i", 0.2491, 0.7394, 0.6285], ["Yb", "2i", 0.3794, 0.7653, 0.2155], ["C", "2i", 0.0983, 0.6787, 0.5287], ["C", "2i", 0.1277, 0.2351, 0.3193], ["C", "2i", 0.1638, 0.5387, 0.4341], ["C", "2i", 0.2401, 0.0994, 0.4229], ["C", "2i", 0.3888, 0.0364, 0.9839], ["C", "2i", 0.4167, 0.5298, 0.9245], ["O", "2i", -0.0003, 0.6835, 0.0988], ["O", "2i", 0.2498, 0.9546, 0.3517], ["O", "2i", 0.28, 0.9892, 0.0633], ["O", "2i", 0.3061, 0.5812, 0.3792], ["O", "2i", 0.2829, 0.6279, 0.9469], ["O", "2i", 0.3136, 0.1381, 0.5725], ["O", "2i", 0.3353, 0.1384, 0.8793], ["O", "2i", 0.4238, 0.4735, 0.7927]], "relaxed_in": "r²SCAN+rVV10", "starting_structure": "a measured one from the Crystallography Open Database"}, "ground_state": {"method": "r²SCAN+rVV10", "program": "dft", "energy_above_hull_meV_per_atom": 118, "magnetic_order": "antiferromagnetic", "kind_of_order_is_decided_in_this_method": false}, "notes_on_the_results": {"notes": ["Electrons, whose edge lies at the zone-boundary point k = (0, 0.5, −0.5): 250 mₑ at 6° from b, 420 at 11° from a and 2400 at 4° from the normal to the ab plane, with a harmonic mean of 440. Their density-of-states mass, with all bands and valleys, is 25.2 mₑ. At the edge's own wavevector, the next band of its spin lies 2.93 eV higher. Among the states within 0.1 eV of the edge, that vertical distance falls to about 2.75 eV.", "HSE06 puts the conduction bottom at zone-boundary point k = (0, 0, 0.5), so the electrons' masses may differ from these.", "HSE06 puts the valence top at zone-boundary point k = (0, 0, 0.5), so the holes' masses may differ from these.", "The gap of these bands, 0.88 eV, is well under HSE06's, 4.23, so their edges may be other states than the real ones, or have other shapes.", "The remaining notes are on the crystal's structure and ground state.", "The magnetic order is undecided, since the lowest states are too close to rank with confidence."], "on_the_method": {"known_error": "We have no test on magnets or on bands as narrow as its electrons' and holes', whose masses depend strongly on the functional, and whose real carriers often hop as small polarons."}}, "run_times": {"this_property": ["r²SCAN+rVV10 single point with band energies, 6 runs (44 atoms, 96 k-points, spin-polarised): from 7.2 min (bands at 1 k-point) to 12 min (bands at 320 k-points) on 16 vCPUs (AMD EPYC), summing to 59 min.", "BoltzTraP2, band interpolation and Boltzmann transport (44 atoms, 18 bands, 413 irreducible k-points): 11 s on 4 vCPUs (Intel Xeon).", "Together these used 16 vCPU-hours."]}}